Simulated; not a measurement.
{"formula": "Sc2SbTe", "space_group": "P6_3/mmc", "property": "surface energy and work function", "of": {"face": "(1 0 -1 1)", "terminations": ["Sc, with Sb at 1.56 Å beneath it as cut", "Te, with Sc at 0.70 Å and Sb at 1.44 Å beneath it as cut"]}, "method": {"name": "r²SCAN+rVV10 on a slab", "program": "dft", "known_error": "In our r²SCAN tests, work functions were 0.2 eV too low on average and up to 0.7 (37 faces of 16 crystals), and five elements' mean surface energies within 21% of measurement; compounds' are untested."}, "notes": ["The surface stress is rough: in our test on one face of a metal, it went from 0.8 to 1.9 N/m with the mesh and the thickness.", "The cut isn't flat, but goes round some atoms.", "The cut breaks 8.6 Sc–Te (2.99 Å), 6.9 Sc–Sb (2.87 Å) and 1.7 Sc–Sc (3.62 Å) bonds per nm², for the two new faces together.", "The slab's two sides differ, so its energy and stress are their means, and any pair of numbers is in the order of the terminations.", "The slab is bare and stoichiometric. A learned potential (PET-OMat) chose its cut and starting positions, from which r²SCAN+rVV10 relaxed it, with its middle held. A reconstruction may have been missed, and no other thickness was tried.", "The values leave out spin–orbit coupling."], "caution": "The crystal's structure or ground state is in some doubt; see the notes after the results.", "structure": {"cell": {"a": 4.134, "c": 13.643}, "sites": [["Sc", "4f", "1/3", "2/3", 0.6175], ["Sb", "2a", 0, 0, 0], ["Te", "2c", "1/3", "2/3", 0.25]], "relaxed_in": "r²SCAN+rVV10", "starting_structure": "a calculated one, made by putting other elements into a structure from the Materials Project or the Crystallography Open Database and relaxing it with the learned potential PET-OMat", "slab": {"atoms": 24, "thickness_A": 10.4, "surface_cell": {"a": 4.13, "b": 14.26, "gamma": 81.7}}}, "values": {"mean_surface_energy_J_per_m2": 0.99, "work_function_eV": [2.88, 3.95], "mean_tensile_surface_stress_averaged_over_directions_N_per_m": 0.6, "outer_atoms_move_out_from_slab_middle_A": [{"Sc": -0.75}, {"Te": -0.08}]}, "ground_state": {"method": "r²SCAN+rVV10", "program": "dft", "energy_above_hull_meV_per_atom": 0, "magnetic_order": "none"}, "notes_on_the_results": {"notes": ["Another cut of this face gives 1.05 J/m².", "The remaining notes are on the crystal's structure and ground state.", "Learned potentials relaxed some other structures of this formula and put them higher, and DFT didn't calculate them, so one may still be lower."]}, "run_times": {"this_property": ["The learned potential PET-OMat, first guess at the structure, which DFT may not use (8 atoms): 9 s on 4 vCPUs (Intel Xeon).", "The learned potential PET-OMat, screening and relaxations of candidate slabs, 3 runs (at most 112 atoms): from 35 s (1 face) to 2.7 min (13 faces) on 16 vCPUs, summing to 4.0 min.", "r²SCAN+rVV10 relaxation in a fixed cell (24 atoms, 27 k-points, cell with vacuum, 5 steps): 63 s on 4 vCPUs (AMD EPYC 9R45).", "r²SCAN+rVV10 single point, 3 runs: from 76 s (8 atoms, 1,064 k-points) to 1.9 min (24 atoms, 56 k-points, cell with vacuum) on 4 vCPUs, summing to 4.9 min.", "r²SCAN+rVV10 relaxation in a fixed cell, 3 runs (cell with vacuum): from 28 s (16 atoms, 54 k-points, 5 steps) to 69 s (24 atoms, 27 k-points, 4 steps) on 16 vCPUs (AMD EPYC), summing to 2.7 min.", "r²SCAN+rVV10 single point, 5 runs: from 29 s (16 atoms, 560 k-points) to 1.8 min (48 atoms, 28 k-points, cell with vacuum) on 16 vCPUs (AMD EPYC), summing to 4.8 min.", "Together these used 3.5 vCPU-hours.", "These runs were for 4 cuts of its faces together."]}}